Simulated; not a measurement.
{"formula": "BiOI", "space_group": "P4/nmm", "property": "spin–orbit splittings at the band edges", "method": {"name": "r²SCAN with spin–orbit coupling", "program": "dft", "known_error": "In our tests on 11 semiconductors with no atom heavier than tellurium, r²SCAN's split-off energies were typically 5% under the measured ones (in Carrier and Wei, arXiv:cond-mat/0403409), while its gaps are usually too narrow, and its spin splittings have had only one test against measurement (Sakano et al., arXiv:1205.3005)."}, "notes": ["The bands, and so the gap, were made self-consistent with spin–orbit coupling, with no atom moved.", "The crystal has an inversion, which with time reversal keeps every level twofold, so no band's spins are split.", "Coordinates of k are in the reciprocal axes of the conventional cell.", "The remaining notes are on the crystal's structure and ground state.", "The gap in r²SCAN+rVV10 is typically 20 to 30% too narrow, by our tests.", "With spin–orbit coupling a gap in r²SCAN+rVV10 is usually too narrow, so it needn't be nearer the real one than the gap without."], "structure": {"origin_choice": 2, "cell": {"a": 3.99, "c": 9.239}, "sites": [["Bi", "2c", 0.25, 0.25, 0.1319], ["O", "2a", 0.75, 0.25, 0], ["I", "2c", 0.25, 0.25, 0.6689]], "relaxed_in": "r²SCAN+rVV10", "starting_structure": "a measured one from the Crystallography Open Database"}, "values": {"r²SCAN_gap_without_the_coupling_eV": 1.93, "r²SCAN_gap_with_the_coupling_eV": 1.52, "valence_top_at": "near k = (0.42, 0, 0.5)", "conduction_bottom_at": "near k = (0, 0, 0.33)", "valence_spin_splitting_meV": 0, "valence_spin_splitting_coefficient_α_eV_Å": 0, "conduction_spin_splitting_meV": 0, "conduction_spin_splitting_coefficient_α_eV_Å": 0}, "measured": ["The measured band gap is 1.89 eV, at an unstated temperature, taken here to be of the form with space group P4/nmm (quoted by Shi et al., Physical Review B, 2016).", "A measured gap includes the effects of vibrations and of spin–orbit coupling, which usually narrow it, and an optical one is lower again by the exciton's binding. Where the gap is indirect, a value that isn't said to be direct or indirect may be the lowest direct gap.", "Measured: band gap 1.8 eV (PbFCl type, approximate).", "Measured: band gap 1.89 eV."], "ground_state": {"method": "r²SCAN+rVV10", "program": "dft", "energy_above_hull_meV_per_atom": 0, "magnetic_order": "none"}, "notes_on_the_results": {"notes": ["Without the coupling, neither edge is a threefold level that lies clear of the other bands, so no split-off energy is given."]}, "run_times": {"this_property": ["r²SCAN single point, 2 runs (6 atoms): 3 s (64 k-points) and 9 s (256 k-points) on 4 vCPUs (AMD EPYC).", "r²SCAN single point with band energies, 3 runs (6 atoms, 64 k-points): from 6 s (bands at 10 k-points) to 10 s (bands at 63 k-points) on 4 vCPUs (AMD EPYC), summing to 24 s.", "r²SCAN+SOC single point with band energies (6 atoms, 64 k-points, with a search for the band edges over many further k-points): 6 s on 16 vCPUs (Intel Xeon).", "Together these used 4.0 vCPU-minutes."]}}